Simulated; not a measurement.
{"formula": "Hf4TiC5", "space_group": "I4/m", "property": "Bader charges", "method": {"name": "r²SCAN, with Bader's analysis of the density", "program": "our DFT code", "known_error": "In our tests on over 100 crystals, our DFT code's and VASP's mean charges of an element differed by 0.01 e in the median, and by about 0.3 e at most, in perchlorates, where our DFT code's match a calculation with all the electrons."}, "notes": ["A Bader charge is not an oxidation state: in a salt it's usually smaller, and in an alloy it also counts how the atoms share the space.", "Our own script averages the atoms' charges, and gives any maximum of the density on a bond between two like atoms of a non-metal or metalloid to those atoms.", "Electrons between the atoms, as in an electride, count as an atom's unless the density has a maximum there.", "The values leave out spin–orbit coupling."], "values": {"mean_charges_e": {"Hf": 2.06, "Ti": 1.8, "C": -2.01}, "mean_basin_volumes_Å3": {"Hf": 10.9, "Ti": 8.5, "C": 13.7}}, "structure": {"cell": {"a": 7.248, "c": 4.592}, "sites": [["Hf", "8h", 0.2013, 0.3999, 0], ["Ti", "2a", 0, 0, 0], ["C", "2b", 0, 0, 0.5], ["C", "8h", 0.0987, 0.7049, 0]], "relaxed_in": "r²SCAN", "starting_structure": "a calculated one from the Alexandria database"}, "ground_state": {"method": "r²SCAN", "program": "our DFT code", "energy_above_hull_meV_per_atom": 34, "magnetic_order": "none"}, "run_times": {"this_property": ["Our DFT code, r²SCAN single point with Bader charges (10 atoms, 768 k-points): 33 s on 4 vCPUs (Intel Xeon)."]}}